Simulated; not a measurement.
{"formula": "CuZnSb", "space_group": "F-43m", "property": "Mössbauer parameters", "of": {"nucleus": "121Sb"}, "method": {"name": "r²SCAN", "program": "dft", "known_error": "In our tests its isomer shifts missed 16 measured ones by 0.5 mm/s on average, and its quadrupole couplings missed 83 measured ones of various elements, three of them Sb's, by 10% in the median."}, "notes": ["The parameters are for atoms at rest. Velocities are for the γ ray of 37.13 keV.", "The isomer shift is against InSb, from the density at the nucleus by a straight line that is fitted to the measured shifts of 16 sites. In our tests that line put InSb itself at +0.47 mm/s, and not at zero. How well it ranks similar crystals hasn't been tested.", "The values leave out spin–orbit coupling."], "values": {"sites": {"Sb": {"isomer_shift_mm_per_s": 0.11, "quadrupole_coupling_mm_per_s": 0}}}, "structure": {"cell": {"a": 6.054}, "sites": [["Cu", "4a", 0, 0, 0], ["Zn", "4c", 0.25, 0.25, 0.25], ["Sb", "4d", 0.75, 0.75, 0.75]], "relaxed_in": "r²SCAN", "starting_structure": "a calculated one from the Alexandria database"}, "ground_state": {"method": "r²SCAN", "program": "dft", "energy_above_hull_meV_per_atom": 61, "magnetic_order": "none"}, "notes_on_the_results": {"notes": ["By Löwdin's projections, Sb's valence shell holds 1.79 s and 4.16 p electrons. These counts move charge from anions to cations, so they compare only between sites with like neighbours, and to about 0.03 electron. In a few test crystals an s electron was worth about −19 mm/s of shift, and a p electron +1."]}, "run_times": {"this_property": ["r²SCAN single point with electric field gradients, 2 runs (3 atoms): 36 s (19×19×19 k-mesh) and 64 s (26×26×26 k-mesh) on 4 vCPUs (Intel Xeon).", "r²SCAN single point (3 atoms, 16×16×16 k-mesh): 21 s on 4 vCPUs (Intel Xeon).", "Together these used 8.1 vCPU-minutes."]}}